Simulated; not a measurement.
{"formula": "K2ZrSe2S", "space_group": "C2/c", "property": "band gap", "method": {"name": "HSE06, without phonons or spin–orbit coupling, but for the values that name the coupling", "program": "dft", "known_error": "In our tests on 150 semiconductors to which it gave 1 to 4 eV, HSE06 missed the measured gap by 0.3 eV on average, and was up to about 1 eV too narrow in ionic ones."}, "notes": ["Coordinates of k are in the reciprocal axes of the conventional cell."], "structure": {"cell": {"a": 12.425, "b": 8.303, "c": 7.211, "beta": 98.04}, "sites": [["K", "8f", 0.155, 0.1536, 0.1799], ["Zr", "4e", 0, 0.5899, 0.25], ["Se", "8f", 0.1453, 0.4634, 0.5063], ["S", "4e", 0, 0.8709, 0.25]], "relaxed_in": "r²SCAN+rVV10", "starting_structure": "a calculated one from the Open Quantum Materials Database"}, "values": {"band_gap_eV": 2.36, "gap_type": "indirect", "valence_top_at": "Γ", "conduction_bottom_at": "zone-boundary point k = (1, 0, 0)", "least_direct_gap_eV": 2.46, "least_direct_gap_at": "zone-boundary point k = (1, 0, 0)", "band_gap_with_spin_orbit_eV": 2.35}, "ground_state": {"method": "r²SCAN+rVV10", "program": "dft", "energy_above_hull_meV_per_atom": 36, "band_gap_eV": 1.87, "magnetic_order": "none"}, "notes_on_the_results": {"notes": ["The gap with spin–orbit coupling is HSE06's, less the 0.01 eV that the coupling takes from the gap in r²SCAN on this structure."]}, "run_times": {"this_property": ["HSE06 single point with band energies (12 atoms, 36 k-points, bands at 1 k-point): 26 s on 16 vCPUs (Intel Xeon).", "r²SCAN single point, 2 runs (12 atoms): 14 s (30 k-points) and 34 s (5×5×5 k-mesh) on 4 vCPUs (Intel Xeon).", "r²SCAN single point with band energies (12 atoms, 30 k-points, bands at 76 k-points): 15 s on 16 vCPUs (Intel Xeon).", "r²SCAN single point with band energies, 2 runs (12 atoms, 30 k-points): 13 s (bands at 8 k-points) and 17 s (bands at 29 k-points) on 4 vCPUs (Intel Xeon).", "r²SCAN+SOC single point with band energies (12 atoms, 30 k-points, with a search for the band edges over many further k-points): 10 s on 16 vCPUs (AMD EPYC).", "Together these used 19 vCPU-minutes.", "Of these, the runs added for a study of the band edges with spin–orbit coupling (methods run: r²SCAN, r²SCAN+SOC) used 12 vCPU-minutes.", "A calculation may also rest on runs that weren't added for it."]}}